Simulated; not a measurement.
{"formula": "InTiSn2Cl8", "space_group": "P-1", "property": "magnetic ground state among collinear orders", "method": {"name": "r²SCAN+U+rVV10 (U = 1.4 eV on Ti)", "program": "dft", "known_error": "On oxides and halides with a U in our tests, it told rightly whether a magnet has a net moment or is an antiferromagnet in 158 of 184, missed measured ordered moments by 0.3 μB on average, and gave an order to 10 of 11 that really have none. Its competing phases and elements may have used any of our builds. Put on one zero, their energies agreed within 0.13 meV per atom in nine of ten, but about one magnetic run in fifty ended in another state."}, "notes": ["The moments are spins alone, and a site's is that within a sphere whose radius is about 0.4 of its atom's shortest bond.", "The values with spin–orbit coupling rest on a further run, with no atom moved and the spins started along c. All the others leave it out.", "In our tests on five chlorides and bromides, the gap in r²SCAN with a U was up to 1.5 eV too narrow.", "A U can give moments to a compound with one d electron that really has none, as it does the metal SrVO₃, and VO₂, whose ions really pair."], "caution": "Some of these results are doubtful; see the notes after them.", "structure": {"cell": {"a": 6.076, "b": 6.394, "c": 8.883, "alpha": 88.43, "beta": 80.04, "gamma": 90.93}, "sites": [["In", "1a", 0, 0, 0], ["Ti", "1b", 0, 0, 0.5], ["Sn", "2i", 0.4979, 0.5192, 0.2516], ["Cl", "2i", 0.2199, 0.337, 0.4809], ["Cl", "2i", 0.231, 0.8757, 0.6693], ["Cl", "2i", 0.2561, 0.8686, 0.2734], ["Cl", "2i", 0.2387, 0.3941, 0.0749]], "relaxed_in": "r²SCAN+U+rVV10 (U = 1.4 eV on Ti)", "starting_structure": "a calculated one from the Alexandria database"}, "values": {"magnetic_order": "ferromagnetic", "kind_of_order_is_decided_in_this_method": false, "net_moment_μB_per_formula_unit": 1.0, "magnetisation_T": 0.034, "site_moments_μB": {"Ti": 0.83}, "with_spin_orbit": {"sizes_of_spin_moments_μB": {"Ti": 0.83}, "net_spin_moment_μB_per_formula_unit": 1.0}, "without_it_on_the_same_k_points": {"sizes_of_spin_moments_μB": {"Ti": 0.83}, "net_spin_moment_μB_per_formula_unit": 1.0}, "list_of_orders": [{"order": "spins opposed in none of the Ti–Ti pairs at 6.08 Å, none at 6.39 Å and all at 8.88 Å", "energy_meV_per_magnetic_atom": -0.1}, {"order": "parallel spins", "energy_meV_per_magnetic_atom": 0}, {"order": "spins opposed in all of the Ti–Ti pairs at 6.08 Å, none at 6.39 Å and all at 8.88 Å", "energy_meV_per_magnetic_atom": 0.1}, {"order": "spins opposed in all of the Ti–Ti pairs at 6.08 Å, none at 6.39 Å and none at 8.88 Å", "energy_meV_per_magnetic_atom": 0.1}]}, "ground_state": {"method": "r²SCAN+U+rVV10", "program": "dft", "energy_above_hull_meV_per_atom": 74}, "notes_on_the_results": {"notes": ["By their coarse meshes of k-points, the list's energies can be several meV off.", "The lowest orders that were compared lie within 1 meV per magnetic atom of each other, so in this method the crystal would order only below about 10 K, if at all, unless other pairs of spins couple more strongly.", "The crystal's relaxation moved far from the starting structure.", "The magnetic order is undecided, since the lowest states are too close to rank with confidence. One of them has opposed spins and no net moment, and the values are for another.", "No state is clearly lower than this one, of those found from 13 collinear starts. The list's distances and energies, per Ti, are from rougher runs with fewer k-points, on the structure relaxed from parallel spins. With the full k-points, and relaxed only where that promised a gain, the best other state lies 0.1 meV per Ti lower. That is so slight that parallel spins are shown by convention. The gap depends on the order: in r²SCAN+U+rVV10 and on the same k-points, another state, with opposed spins and no net moment, has a gap that is 0.10 eV wider. In the rougher runs, an opposed order at +0.1 meV per Ti has a gap in r²SCAN+U+rVV10 that is 0.18 eV wider than parallel spins'. The list leaves out further states, from +0.3 up.", "The electrons with a U may settle in several states, and this is the lowest that a search found in this cell."]}}